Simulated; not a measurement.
{"formula": "TiZnAl", "space_group": "Imma", "property": "orbital make-up of the electronic states", "method": {"name": "r²SCAN, with Löwdin's projections of the states", "program": "our DFT code", "known_error": "In our tests on 61 crystals, our DFT code and VASP agreed within 0.05 eV on a centre and 1 point on a share nine times in ten, but another choice of orbitals often changes a share by 10 to 60% of itself, and typically moves a centre by 0.1 eV, or by 0.3 for an early metal's d and 0.7 for a metal's p."}, "notes": ["Our DFT code projects the states on free atoms' orbitals, made orthogonal by Löwdin's method, and our own script averages over energy, so counts and shares are approximate.", "A shell's centre is the mean energy of the middle 80% of its filled states, over all its element's atoms, and its marks are the means around their 10% and 90% points. Its count includes its share of the bonds, so a formally empty shell has one too.", "In our tests against measurement (in arXiv:1505.05245 and arXiv:2007.11150), r²SCAN put the d states of Zn and Cd 1.6 to 3.2 eV too high.", "Energies are from the Fermi level, and states are counted down to −17 eV. A shell may have gaps between its marks, so its centre is a mean and needn't be a level. Weight in a distant band can pull a mark far out, and the centre too.", "Densities of states are of both spins, and are converged to about 5%, except beside narrow peaks and in dips. Those at the Fermi level are averaged over about 0.1 eV, so beside a steep edge they take in its tail.", "The rest of the states lies in shells that aren't named, such as most elements' outer s, or in no orbital, as between the atoms. Most metals' empty p shells aren't projected on, so their neighbours' counts and shares take in part of that weight.", "The remaining notes are on the crystal's structure and ground state.", "r²SCAN can give a metal moments that are too large, or that the real one lacks, and can choose the wrong order."], "caution": "The crystal's structure or ground state is in some doubt; see the notes after the results.", "values": {"filled_shells": {"Ti 3d": {"electrons_per_atom": 3.0, "centre_eV": -1.27, "lower_mark_eV": -3.9, "upper_mark_eV": -0.3}, "Zn 3d": {"electrons_per_atom": 9.9, "centre_eV": -7.78, "lower_mark_eV": -8.3, "upper_mark_eV": -7.3}, "Al 3p": {"electrons_per_atom": 3.0, "centre_eV": -3.56, "lower_mark_eV": -7.8, "upper_mark_eV": -1.0}}, "states_at_the_fermi_level_per_eV_per_atom": 0.45, "mean_states_per_eV_per_atom_in_ranges_from_the_fermi_level": {"−1.5 to 0 eV": 0.67, "−0.3 to 0 eV": 0.53, "0 to 0.3 eV": 0.43, "0 to 1.5 eV": 0.53}, "shares_at_the_fermi_level_percent": {"Ti 3d": 72, "Al 3p": 11, "Zn 3d": 1, "the rest": 16}, "states_at_the_fermi_level_per_eV_per_atom_of_its_element": {"Ti 3d": 0.97, "Zn 3d": 0.014, "Al 3p": 0.15}}, "structure": {"cell": {"a": 4.969, "b": 5.154, "c": 7.13}, "sites": [["Ti", "4e", 0, 0.25, 0.6301], ["Zn", "4c", 0.25, 0.25, 0.25], ["Al", "4a", 0, 0, 0]], "relaxed_in": "r²SCAN", "starting_structure": "a guess, made by putting other elements into another crystal's structure, and relaxing or resizing it with learned potentials"}, "ground_state": {"method": "r²SCAN", "program": "our DFT code", "energy_above_hull_meV_per_atom": 18, "magnetic_order": "antiferromagnetic", "kind_of_order_is_decided_in_this_method": false}, "notes_on_the_results": {"notes": ["Within 1.5 eV of the Fermi level the density of states, per eV and atom and averaged over about 0.1 eV, is highest (0.87) at −0.80 eV. It stays above half of that from −2.33 to +0.03 eV, which reaches beyond those 1.5 eV. Within 1.5 eV of the Fermi level it is lowest (0.34) at +0.70 eV.", "The remaining notes are on the crystal's structure and ground state.", "The magnetic order is undecided, since the lowest states are too close to rank with confidence.", "In its magnetic order, a distortion strains the crystal by up to 0.5% and shifts atoms by up to 0.02 Å, which is averaged out in the structure that is given."]}, "run_times": {"this_property": ["Our DFT code, r²SCAN single point with density of states (12 atoms, 405 k-points, 2,048-point k-mesh for the density of states, spin-polarised): 51 s on 16 vCPUs (AMD EPYC)."]}}